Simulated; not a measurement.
{"material": "amorphous Al₇₇Si₁₂B₁₁ oxynitride with 33% N", "family": "silicate glasses and oxynitrides", "design": {"base": "Al", "second": "Si", "second_percent": 12, "third": "B", "third_percent": 11, "fourth": null, "fourth_percent": 0, "nitrogen": 33}, "nominal_atomic_percent": {"Al": 32.92, "B": 4.7, "N": 18.89, "O": 38.36, "Si": 5.13}, "method": "The learned potential PET-MAD-S 1.6 cooled 6 melts of about 99 atoms (starting temperature 3800 to 4200 K) at 100 to 110 K/ps, with its pressure corrected to DFT's, to 45% of their starting temperature, and then to 300 K in a few ps. r²SCAN+rVV10 then relaxed each glass's atoms and volume at 0 K. Springs kept the hot anions from pairing. So fast a quench leaves more disorder than a real glass has, and the composition may really crystallise or unmix. VASP then calculated the cells in r²SCAN+rVV10 at one k-point, without spin. A cell counts as relaxed if no force is over 0.15 eV/Å. A learned potential proposes how the ions follow a strain or a field, and directions in which it slides are pinned. That can leave one cell's modulus a fifth too high. The moduli are Voigt's averages, an upper bound. Neighbours are counted within 1.32 times the cation's usual distance to its three nearest anions, and their means are over the cations. The mean bond length averages each kind of bond's median. The formation energy is from the elements' crystals and molecules, whose runs had their own cutoff and k-meshes, with no correction. The electrons' responses are plain r²SCAN's. The spectrum is of independent electrons on a finer mesh, with the empty bands raised by HSE06's shift. Tauc's line is fitted where α is 30,000 to 200,000 per cm, and no gap is given where it ends well below the cells' lowest transitions. The index is at 633 nm, from ε∞ in a finite field, with that spectrum's dispersion.", "check_against_measurements": {"summary": "Against measurements on dense films and bulk glasses of oxides and oxynitrides, this method's mean error, and its root-mean-square error in a change, were: density 1% low and 5% (45 cases); Young's modulus 18% low and 21% (29 cases); index 1% high and 3% (34 cases); dielectric constant κ 3% low and 37% (76 cases); Tauc gap 13% low and 23% (31 cases, and 1 with no value). Over amorphous materials of all sorts, they were 1% high and 2% for 50 bond lengths, and 1% high and 13% for 53 coordination numbers. No formation energy or thermal conductivity was compared.", "properties": {"density": {"bar": "met", "least_change_taken_as_resolved": "12%"}, "Young's modulus": {"bar": "missed, with an error in a change of 21% (23% among films), against a bar of 11% and 64% for predicting no change", "least_change_taken_as_resolved": "26%"}, "refractive index": {"bar": "missed, with an error in a change of 4.1% among films, against a bar of 3.5% and 19% for predicting no change", "least_change_taken_as_resolved": "7%"}, "dielectric constant κ": {"bar": "missed, with an error in a change of 37% (45% among films), against a bar of 15% and 90% for predicting no change", "least_change_taken_as_resolved": "57%"}, "Tauc gap": {"bar": "missed, with an error in a change of 23%, against a bar of 9% and 39% for predicting no change", "least_change_taken_as_resolved": "26%"}, "mean bond length": {"bar": "missed, with an error in a change of 2.7% among films, against a bar of 2% and 22% for predicting no change", "least_change_taken_as_resolved": "4%"}, "mean coordination number": {"bar": "missed, with an error in a change of 13% (15% among films), against a bar of 10% and 69% for predicting no change", "least_change_taken_as_resolved": "17%"}}}, "density_g_per_cm3": {"mean": 3.017, "standard_error": 0.028, "cells": 6}, "youngs_modulus_gpa": {"mean": 168.149, "standard_error": 6.021, "cells": 6}, "refractive_index": {"mean": 1.794, "standard_error": 0.008, "cells": 4}, "static_dielectric_constant": {"mean": 8.485, "standard_error": 0.398, "cells": 4}, "tauc_gap_ev": {"mean": 4.724, "standard_error": 0.082, "cells": 4}, "mean_coordination": {"mean": 4.169, "standard_error": 0.033, "cells": 6}, "mean_bond_length_angstrom": {"mean": 1.787, "standard_error": 0.004, "cells": 6}, "formation_energy_ev_per_atom": {"mean": -2.446, "standard_error": 0.013, "cells": 6}, "reuss_lower_bound_on_youngs_modulus_gpa": 155.571, "neighbours": {"Al": {"N": {"number": 1.515, "median_distance_angstrom": 1.887}, "O": {"number": 2.842, "median_distance_angstrom": 1.811}}, "B": {"N": {"number": 1.571, "median_distance_angstrom": 1.452}, "O": {"number": 1.464, "median_distance_angstrom": 1.409}}, "N": {"Al": {"number": 2.652, "median_distance_angstrom": 1.887}, "B": {"number": 0.393, "median_distance_angstrom": 1.452}, "Si": {"number": 0.545, "median_distance_angstrom": 1.705}}, "O": {"Al": {"number": 2.443, "median_distance_angstrom": 1.811}, "B": {"number": 0.18, "median_distance_angstrom": 1.409}, "Si": {"number": 0.259, "median_distance_angstrom": 1.662}}, "Si": {"N": {"number": 2.033, "median_distance_angstrom": 1.705}, "O": {"number": 1.967, "median_distance_angstrom": 1.662}}}, "spectrum": {"note": "Near and below the gap it includes the defect states that so fast a quench leaves.", "photon_energy_ev": [3.7, 4.2, 4.7, 5.2, 5.7, 6.2, 6.7, 7.2, 7.7], "epsilon_2": [0.004, 0.014, 0.043, 0.127, 0.263, 0.46, 0.733, 1.06, 1.425]}, "notes_on_the_results": {"remarks": ["HSE06's highest filled and lowest empty levels at Γ, which may be a defect's, lie 3.76, 4.43, 4.24, 4.12 eV apart in the cells. It puts the six levels on each side of the gap 0.92 eV further apart, on average, than r²SCAN does.", "Tauc's line is fitted to the cells' mean r²SCAN spectrum of independent electrons, raised by that much, where α is 30,000 to 200,000 cm⁻¹. α first reaches 10,000 cm⁻¹ at 5.05 eV and 100,000 cm⁻¹ at 6.55 eV.", "The cells' own indices are 1.784, 1.817, 1.790, 1.786, and those cells' mean density is 2.996 g/cm³."]}, "run_times": ["melt and quench on the learned potential PET-MAD-S 1.6 (with VASP's single points, to correct its pressure), 6 runs (96 to 103 atoms): 3,891 to 6,661 s each on 4 vCPUs (AMD EPYC, Intel Xeon).", "r²SCAN+rVV10 relaxation in VASP, 6 runs (96 to 103 atoms): 209 to 370 s each on 16 vCPUs (AMD EPYC, Intel Xeon).", "r²SCAN response to a field in VASP, 4 runs (96 to 103 atoms): 714 to 1,274 s each on 16 vCPUs (AMD EPYC).", "r²SCAN+rVV10 force constants in VASP, 4 runs (96 to 103 atoms): 377 to 816 s each on 16 vCPUs (AMD EPYC).", "r²SCAN+rVV10 elastic constants in VASP, 6 runs (96 to 103 atoms): 508 to 796 s each on 16 vCPUs (AMD EPYC).", "HSE06 levels in VASP, 4 runs (96 to 103 atoms): 74 to 107 s each on 16 vCPUs (AMD EPYC).", "r²SCAN optical spectrum in VASP, 4 runs (96 to 103 atoms): 290 to 489 s each on 16 vCPUs (AMD EPYC)."]}